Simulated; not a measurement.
{"molecule": "W(NtBu)(NMe2)2", "what": "How (tert-butylimido)bis(dimethylamido)tungsten ionises, takes up an electron and breaks into ions, in the gas", "formula": "C8H21N3W", "ligands": {"NtBu": "tert-butylimido", "NMe2": "dimethylamido"}, "about": "Each species is calculated as one molecule in vacuum, in its lowest form found. Molecules are chosen to fill series, and some have never been made.", "series": ["The ions of M(NtBu)(NMe2)2, in the gas", "The ions of W(NtBu)ₙ(NMe2)2, in the gas", "The ions of W(NtBu)(NMe2)ₙ, in the gas", "Ions by the loss of NtBu from M(NtBu)(NMe2)2, in the gas", "Ions by the loss of NtBu from W(NtBu)(NMe2)ₙ, in the gas", "Ions by the loss of NMe2 from M(NtBu)(NMe2)2, in the gas", "Ions by the loss of NMe2 from W(NtBu)ₙ(NMe2)2, in the gas"], "method": {"program": "PySCF 2.15.1, with density fitting. Our own code converges most of its orbitals, by direct minimisation, moves the atoms, and does some of its sums in a faster order.", "structures": "Relaxed in ωB97X-D3(BJ) and def2-TZVP (def2-SVP on C and H past 12 atoms), with core potentials beyond Kr, and with diffuse s and p functions for an anion. Differences of its forces gave the harmonic vibrations. Hirshfeld's charges and spins rest on spherical, spin-restricted Hartree–Fock atoms in their ground configurations, with fractional fillings.", "search": "A neutral's shapes, conformers and spins were searched with the learned potential OrbMol-v2, and then with DFT. Each ion was relaxed in its likely spins, first in def2-SVP, from the neutral's structure, from forms that the potential proposed and, with up to 8 atoms, from stretched and bent ones. NMe2⁺ also started with a hydrogen moved on to the radical's N, O or S. An ion is given in the lowest form that any start reached, even if its bonds changed. Other isomers weren't searched for, and may lie lower.", "energies": "Differences of single points on those structures, with all electrons and scalar relativity (X2C), in x2c-TZVPPall with diffuse s, p and d functions (on H, x2c-TZVPall with a diffuse s). Each electronic state is the lowest found in ωB97X-D3(BJ), and the other methods start from it. Open shells are unrestricted, and so is a singlet where that was found to lower it. The main method is ωB97M-V, whose VV10 term is added after convergence, and B2GP-PLYP is a double hybrid. Each species has the spin that is lowest in ωB97M-V, unless all three other functionals put another lower. PBE0, and r²SCAN more so, tend to spread a hole or an extra electron too widely, which makes such ions too stable. An anion counts only if it holds its electron, in ωB97M-V and at its own structure, since the energy of one that doesn't depends on the basis.", "shared_terms": "Every method's value includes the same spin–orbit shift, from two-component X2C with Boettger's screening, in a split-valence basis, with 30% exact and 70% non-collinear Slater exchange, whose spin part is scaled where a transition metal's spin would otherwise change. In tests that scaling itself lowered a state by up to 0.14 eV (2% of an ionisation energy), and which states had it isn't recorded. The shift can also miss much of a degenerate level's lowering, which matters most in small radicals of heavy metals. Adiabatic values and thresholds are for 0 K, with the same unscaled zero-point energies. Vertical ones have none. An affinity is positive where the anion lies below the neutral.", "neutrals_whose_search_was_refined_in_PBE0-D3(BJ)_in_dft": ["NMe2"]}, "checks_against_measurements": ["On 24 measured vertical ionisation energies of transition metals' compounds (d⁰ and d¹⁰ halides and oxides, metallocenes and two carbonyls), ωB97M-V is off by a mean of 0.22 eV (2.3%), which passes the limit of 5% that was set beforehand, as do its trends. It had no case like this one, so this counts as unchecked.", "On 23 measured adiabatic ionisation energies of transition metals' compounds (small oxides, carbonyls, Cp compounds and three monofluorides), ωB97M-V is off by a mean of 0.22 eV (2.9%), which passes the limit of 5% that was set beforehand, as do its trends. It had no case like this one, so this counts as unchecked.", "On 36 measured adiabatic electron affinities of transition metals' compounds (mostly oxides and carbonyls, with only two halides), ωB97M-V is off by a mean of 0.20 eV (9.8%), which passes the limit of 12% that was set beforehand, as do its trends. It had no case like this one, so this counts as unchecked.", "On 14 measured vertical detachment energies (two thirds of them of metal halides' closed-shell anions), ωB97M-V is off by a mean of 0.13 eV (2.7%), but that is too few to judge. It gave no value for 1 more. Its mean signed error is -2.0%, and its largest is 0.22 eV. Its differences between related molecules are 17% off, and 5 of the 5 that are clearly not zero have the right sign. The other methods' mean errors are PBE0-D3(BJ) 11.1% on 14, r²SCAN-D4 15.0% on 14, B2GP-PLYP-D3(BJ) 5.4% on 14, CCSD(T) 1.2% on 14.", "On 16 measured thresholds of dissociative ionisation (of halomethanes, three hydrides and three carbonyls), ωB97M-V is off by a mean of 0.25 eV (2.1%), which passes the limit of 3% that was set beforehand, as do its trends. It had no case like this one, so this counts as unchecked.", "Vertical affinities and the other thresholds have no check of their own."], "check_of_the_search": "120 of these molecules, of up to 25 atoms, were drawn at random and calculated again from other starts, with twice the search. Of 63 main-group ones, 59 kept their ionisation energies and adiabatic affinity within 0.05 eV (about 0.5% of an ionisation energy), and in 1 a value changed by over 0.2 eV or only one search found the ion. Of 57 with a transition metal, 54 kept their ionisation energies and adiabatic affinity within 0.05 eV (about 0.5% of an ionisation energy), and in none a value changed by over 0.2 eV or only one search found the ion.", "check_in_a_second_code": "Psi4 1.11 repeated ωB97M-V's single points for 56 small molecules drawn at random, from its own first guess and with no search for the electronic state. Of 99 adiabatic ionisation energies and affinities, 88 agree within 0.02 eV (about 0.2% of an ionisation energy, or 1% of an affinity), and 9 differ by over 0.1 eV. In 8 of those Psi4's total energies are the higher, as they would be if it stopped in a higher state. The median difference is 0.3 meV. ", "doubts": ["Some of these results are doubtful; see the notes after them."], "ionisation": {"vertical_ionisation_energy": {"eV": {"ωB97M-V": 5.78, "PBE0-D3(BJ)": 5.54, "r²SCAN-D4": 5.46, "B2GP-PLYP-D3(BJ)": 5.62}, "agreement": "They agree on its sign, and span 0.32 eV (6% of ωB97M-V's).", "of_which_eV": {"spin–orbit": 0.03}}, "adiabatic_ionisation_energy": {"eV": {"ωB97M-V": 5.74, "PBE0-D3(BJ)": 5.52, "r²SCAN-D4": 5.44, "B2GP-PLYP-D3(BJ)": 5.6}, "agreement": "They agree on its sign, and span 0.30 eV (5% of ωB97M-V's).", "of_which_eV": {"zero-point": 0.03, "spin–orbit": 0.03}}, "the_ion's_relaxation_from_the_neutral's_structure_in_ωB97M-V_eV": -0.07, "the_orbital_that_is_emptied_in_ωB97M-V": {"percent_on": {"W 5d": 67, "W 6s": 30}, "rms_radius_Å": 1.5, "without_that_electron_it_is_a": "doublet"}}, "attachment": {"adiabatic_electron_affinity": {"eV": {"ωB97M-V": 0.28, "PBE0-D3(BJ)": 0.25, "r²SCAN-D4": 0.26, "B2GP-PLYP-D3(BJ)": 0.1}, "agreement": "They agree on its sign, and span 0.18 eV (64% of ωB97M-V's).", "of_which_eV": {"zero-point": 0.12, "spin–orbit": -0.02}}, "anion's_vertical_detachment_energy": {"eV": {"ωB97M-V": 0.82, "PBE0-D3(BJ)": 0.65, "r²SCAN-D4": 0.69, "B2GP-PLYP-D3(BJ)": 0.82}, "agreement": "They agree on its sign, and span 0.17 eV (21% of ωB97M-V's).", "of_which_eV": {"spin–orbit": 0.01}}, "the_extra_electron's_orbital_in_the_relaxed_anion_in_ωB97M-V": {"percent_on": {"W 5d": 59, "W 6s": 34}, "rms_radius_Å": 1.9, "without_that_electron_it_is_a": "triplet"}, "notes": ["At the neutral's structure, W(NtBu)(NMe2)2⁻ isn't bound in these calculations, so no vertical affinity is given."]}, "breaking": {"a_threshold_is": "The least energy that an electron has to bring, for two parts at rest in their lowest forms. An ion can appear later than that, since no barrier or rate of breaking is calculated, and attachment happens only at the molecule's resonances, which aren't calculated either. A negative threshold means that the step gives out energy. To break a bond into neutrals or an ion pair, an electron usually has to excite the molecule first, which can take several eV more than the energy given. Only the breaks that are listed were calculated, and another, such as one within a ligand or the loss of H2 or HX, may need less.", "breaks": [{"parts": [{"species": "W(NMe2)2", "name": "bis(dimethylamido)tungsten", "spins": {"W(NMe2)2": "triplet"}, "notes": ["Its ions weren't calculated here."]}, {"species": "NtBu", "name": "tert-butylnitrene", "spins": {"NtBu": "triplet", "NtBu⁺": "doublet", "NtBu⁻": "doublet"}, "in_ωB97M-V_eV": {"adiabatic ionisation energy, to NtBu⁺ (rearranged)": 6.0, "adiabatic electron affinity": 0.28}, "notes": ["NtBu⁺ has 1 stretched or broken C–C bond (2.60 Å) and 1 new C–N contact at a bonding distance (1.42 Å)."]}], "thresholds": [{"bond dissociation energy at 0 K": "W(NtBu)(NMe2)2 → W(NMe2)2 + NtBu", "eV": {"ωB97M-V": 5.67, "PBE0-D3(BJ)": 5.72, "r²SCAN-D4": 5.88, "B2GP-PLYP-D3(BJ)": 6.21}, "agreement": "They agree on its sign, and span 0.54 eV (10% of ωB97M-V's).", "of_which_eV": {"zero-point": -0.13, "spin–orbit": 0.0}}, {"dissociative ionisation": "e⁻ + W(NtBu)(NMe2)2 → W(NMe2)2 + NtBu⁺ (rearranged) + 2 e⁻", "eV": {"ωB97M-V": 11.67, "PBE0-D3(BJ)": 11.64, "r²SCAN-D4": 11.78, "B2GP-PLYP-D3(BJ)": 12.21}, "agreement": "They agree on its sign, and span 0.57 eV (5% of ωB97M-V's).", "of_which_eV": {"zero-point": -0.13, "spin–orbit": 0.0}, "dissociation_energy_of_W(NtBu)(NMe2)2⁺_into_these_in_ωB97M-V_eV": 5.93}, {"dissociative attachment": "e⁻ + W(NtBu)(NMe2)2 → W(NMe2)2 + NtBu⁻", "eV": {"ωB97M-V": 5.39, "PBE0-D3(BJ)": 5.52, "r²SCAN-D4": 5.6, "B2GP-PLYP-D3(BJ)": 5.96}, "agreement": "They agree on its sign, and span 0.57 eV (11% of ωB97M-V's).", "of_which_eV": {"zero-point": -0.21, "spin–orbit": 0.0}, "dissociation_energy_of_W(NtBu)(NMe2)2⁻_into_these_in_ωB97M-V_eV": 5.67}]}, {"parts": [{"species": "W(NtBu)(NMe2)", "name": "(tert-butylimido)(dimethylamido)tungsten", "spins": {"W(NtBu)(NMe2)": "quartet", "W(NtBu)(NMe2)⁺": "singlet", "W(NtBu)(NMe2)⁻": "triplet"}, "in_ωB97M-V_eV": {"adiabatic ionisation energy": 6.14, "adiabatic electron affinity": 1.2}}, {"species": "NMe2", "name": "dimethylaminyl radical", "spins": {"NMe2": "doublet", "NMe2⁺": "singlet", "NMe2⁻": "singlet"}, "in_ωB97M-V_eV": {"adiabatic ionisation energy, to NMe2⁺ (rearranged)": 5.76, "adiabatic electron affinity": 0.47}, "notes": ["NMe2⁺ has 1 stretched or broken C–H bond (1.97 Å) and 1 new N–H contact at a bonding distance (1.02 Å).", "In the search's def2-SVP, the lowest form with the neutral's bonds is a triplet 3.2 eV higher, which may not be a minimum."]}], "thresholds": [{"bond dissociation energy at 0 K": "W(NtBu)(NMe2)2 → W(NtBu)(NMe2) + NMe2", "eV": {"ωB97M-V": 4.09, "PBE0-D3(BJ)": 3.86, "r²SCAN-D4": 3.83, "B2GP-PLYP-D3(BJ)": 4.39}, "agreement": "They agree on its sign, and span 0.56 eV (14% of ωB97M-V's).", "of_which_eV": {"zero-point": -0.16, "spin–orbit": 0.05}}, {"dissociative ionisation": "e⁻ + W(NtBu)(NMe2)2 → W(NtBu)(NMe2)⁺ + NMe2 + 2 e⁻", "eV": {"ωB97M-V": 10.23, "PBE0-D3(BJ)": 10.02, "r²SCAN-D4": 9.89, "B2GP-PLYP-D3(BJ)": 10.23}, "agreement": "They agree on its sign, and span 0.34 eV (3% of ωB97M-V's).", "of_which_eV": {"zero-point": -0.1, "spin–orbit": 0.01}, "dissociation_energy_of_W(NtBu)(NMe2)2⁺_into_these_in_ωB97M-V_eV": 4.49}, {"dissociative ionisation": "e⁻ + W(NtBu)(NMe2)2 → W(NtBu)(NMe2) + NMe2⁺ (rearranged) + 2 e⁻", "eV": {"ωB97M-V": 9.85, "PBE0-D3(BJ)": 9.75, "r²SCAN-D4": 9.83, "B2GP-PLYP-D3(BJ)": 10.12}, "agreement": "They agree on its sign, and span 0.37 eV (4% of ωB97M-V's).", "of_which_eV": {"zero-point": -0.01, "spin–orbit": 0.05}, "dissociation_energy_of_W(NtBu)(NMe2)2⁺_into_these_in_ωB97M-V_eV": 4.11}, {"dissociative attachment": "e⁻ + W(NtBu)(NMe2)2 → W(NtBu)(NMe2)⁻ + NMe2", "eV": {"ωB97M-V": 2.89, "PBE0-D3(BJ)": 2.98, "r²SCAN-D4": 3.05, "B2GP-PLYP-D3(BJ)": 3.29}, "agreement": "They agree on its sign, and span 0.40 eV (14% of ωB97M-V's).", "of_which_eV": {"zero-point": -0.21, "spin–orbit": 0.03}, "dissociation_energy_of_W(NtBu)(NMe2)2⁻_into_these_in_ωB97M-V_eV": 3.17}, {"dissociative attachment": "e⁻ + W(NtBu)(NMe2)2 → W(NtBu)(NMe2) + NMe2⁻", "eV": {"ωB97M-V": 3.63, "PBE0-D3(BJ)": 3.47, "r²SCAN-D4": 3.43, "B2GP-PLYP-D3(BJ)": 3.93}, "agreement": "They agree on its sign, and span 0.50 eV (14% of ωB97M-V's).", "of_which_eV": {"zero-point": -0.23, "spin–orbit": 0.05}, "dissociation_energy_of_W(NtBu)(NMe2)2⁻_into_these_in_ωB97M-V_eV": 3.91}, {"ion pair": "e⁻ + W(NtBu)(NMe2)2 → W(NtBu)(NMe2)⁻ + NMe2⁺ (rearranged) + e⁻", "eV": {"ωB97M-V": 8.65, "PBE0-D3(BJ)": 8.86, "r²SCAN-D4": 9.04, "B2GP-PLYP-D3(BJ)": 9.03}, "agreement": "They agree on its sign, and span 0.39 eV (5% of ωB97M-V's).", "of_which_eV": {"zero-point": -0.06, "spin–orbit": 0.03}}]}], "notes": ["Some or all of the channels that give an ion of W(NMe2)2 are missing here, and they may need much less than those given."]}, "structures": [{"species": "W(NtBu)(NMe2)2", "spin": "singlet", "spins_relaxed": ["singlet", "triplet"], "starts_relaxed": {"by the learned potential": 66, "by DFT": 4}, "in_ωB97X-D3(BJ)": {"parts": [{"part": "W", "count": 1, "Hirshfeld_charge_e": 0.3}, {"part": "NtBu", "count": 1, "distances_Å": {"W–N": 1.714}, "Hirshfeld_charge_e": -0.19}, {"part": "NMe2", "count": 2, "distances_Å": {"W–N": 1.942}, "Hirshfeld_charge_e": -0.05}], "angles_degrees": {"N–W–N": [113, 135]}, "zero_point_energy_eV": 7.954, "atoms_Å": "W 0.000 0.000 0.000; C -0.539 3.565 1.602; C 0.164 3.137 0.306; C 1.646 3.533 0.349; C -0.528 3.770 -0.909; N 0.079 1.703 0.181; H -0.057 3.091 2.471; H -1.597 3.261 1.579; H -0.493 4.658 1.730; H 2.154 3.214 -0.574; H 1.755 4.625 0.450; H 2.146 3.045 1.199; H -1.580 3.452 -0.957; H -0.033 3.452 -1.840; H -0.490 4.870 -0.849; C -1.113 -2.306 1.468; N -0.951 -0.863 1.456; C -1.564 -0.228 2.611; H -0.642 -2.768 0.586; H -2.182 -2.589 1.456; H -0.644 -2.754 2.363; H -1.114 -0.604 3.549; H -1.422 0.858 2.568; H -2.649 -0.440 2.644; C 0.919 -2.036 -1.943; N 0.884 -0.621 -1.615; C 1.563 0.192 -2.611; H 1.959 -2.407 -2.004; H 0.400 -2.636 -1.179; H 0.421 -2.233 -2.911; H 2.625 -0.102 -2.699; H 1.518 1.252 -2.332; H 1.090 0.071 -3.603"}}, {"species": "W(NtBu)(NMe2)2⁺", "spin": "doublet", "⟨S²⟩_in_ωB97M-V": 0.76, "starts_relaxed": {"by the learned potential": 34, "by DFT": 4}, "in_ωB97X-D3(BJ)": {"parts": [{"part": "W", "count": 1, "Hirshfeld_charge_e": 0.71, "Hirshfeld_spin": 1.05}, {"part": "NtBu", "count": 1, "distances_Å": {"W–N": 1.702}, "Hirshfeld_charge_e": 0.02, "Hirshfeld_spin": -0.02}, {"part": "NMe2", "count": 2, "distances_Å": {"W–N": 1.919}, "Hirshfeld_charge_e": 0.13, "Hirshfeld_spin": -0.01}], "angles_degrees": {"N–W–N": [112, 136]}, "zero_point_energy_eV": 7.987, "atoms_Å": "W 0.000 0.000 0.000; C 0.719 3.244 2.033; C 0.470 3.081 0.529; C 1.680 3.550 -0.286; C -0.806 3.810 0.093; N 0.267 1.659 0.273; H 1.611 2.682 2.346; H -0.145 2.890 2.615; H 0.880 4.307 2.268; H 1.508 3.403 -1.363; H 1.856 4.621 -0.111; H 2.588 3.002 0.011; H -1.676 3.457 0.667; H -1.001 3.653 -0.978; H -0.693 4.890 0.270; C -1.856 -2.080 0.930; N -1.480 -0.667 1.024; C -2.340 0.078 1.947; H 0.364 -2.662 -1.053; H -2.891 -2.178 0.566; H -1.775 -2.565 1.916; H -2.274 -0.361 2.956; H -2.031 1.129 1.994; H -3.387 0.025 1.608; C 1.204 -2.168 -1.567; N 1.279 -0.747 -1.220; C 2.387 -0.064 -1.893; H 2.131 -2.684 -1.273; H -1.200 -2.624 0.232; H 1.054 -2.290 -2.652; H 3.343 -0.535 -1.611; H 2.412 0.994 -1.611; H 2.266 -0.143 -2.986"}}, {"species": "W(NtBu)(NMe2)2⁻", "spin": "doublet", "⟨S²⟩_in_ωB97M-V": 0.76, "spins_relaxed": ["doublet", "quartet"], "starts_relaxed": {"by the learned potential": 68, "by DFT": 6}, "in_ωB97X-D3(BJ)": {"parts": [{"part": "W", "count": 1, "Hirshfeld_charge_e": 0.19, "Hirshfeld_spin": 0.91}, {"part": "NtBu", "count": 1, "distances_Å": {"W–N": 1.767}, "Hirshfeld_charge_e": -0.51, "Hirshfeld_spin": -0.02}, {"part": "NMe2", "count": 2, "distances_Å": {"W–N": 2.013}, "Hirshfeld_charge_e": -0.34, "Hirshfeld_spin": 0.06}], "angles_degrees": {"N–W–N": [111, 124, 125]}, "zero_point_energy_eV": 7.838, "atoms_Å": "W 0.000 0.000 0.000; C -0.626 3.583 1.580; C 0.153 3.174 0.316; C 1.620 3.621 0.450; C -0.481 3.847 -0.915; N 0.104 1.757 0.156; H -0.185 3.090 2.461; H -1.671 3.246 1.494; H -0.613 4.678 1.738; H 2.182 3.326 -0.451; H 1.704 4.715 0.584; H 2.083 3.116 1.312; H -1.520 3.500 -1.030; H 0.071 3.555 -1.823; H -0.474 4.949 -0.828; C 0.047 -2.292 1.996; N -0.747 -1.244 1.395; C -1.980 -1.026 2.110; H 0.982 -2.433 1.431; H -0.498 -3.263 2.004; H 0.326 -2.064 3.049; H -1.803 -0.749 3.175; H -2.549 -0.212 1.636; H -2.623 -1.935 2.116; C -0.302 -1.833 -2.408; N 0.607 -1.033 -1.619; C 1.860 -0.817 -2.297; H 0.124 -2.839 -2.627; H -1.251 -1.977 -1.867; H -0.546 -1.362 -3.386; H 2.392 -1.773 -2.503; H 2.519 -0.191 -1.676; H 1.724 -0.307 -3.278"}}], "notes_on_the_results": {"doubts": ["The methods disagree on the spin of W(NMe2)2: the quintet is lower in r²SCAN-D4, by up to 0.09 eV. The relaxed W(NMe2)2 is taken as the triplet in every method.", "The methods disagree on the spin of W(NMe2)2: the singlet is lower in r²SCAN-D4, by up to 0.10 eV. The relaxed W(NMe2)2 is taken as the triplet in every method.", "The doublet of W(NtBu)(NMe2) lies too close to its quartet to be sure of its spin.", "The triplet of W(NtBu)(NMe2)⁺ lies too close to its singlet to be sure of its spin.", "In ωB97M-V, W(NtBu)(NMe2)⁺ is a mixture of spins (⟨S²⟩ is 0.39, against 0.00 for a pure singlet), and no energy is corrected for that.", "The methods disagree on the spin of W(NtBu)(NMe2)⁻: the singlet is lower in r²SCAN-D4, by up to 0.05 eV. The relaxed W(NtBu)(NMe2)⁻ is taken as the triplet in every method."]}, "run_times": ["search over shapes, conformers and spins, with the learned potential OrbMol-v2, 4 runs (14 to 33 atoms): 24 to 228 s each on 4 vCPUs (AMD EPYC).", "ωB97X-D3(BJ) relaxations of a neutral species, with its vibrations, and its single points in four functionals and with spin–orbit coupling, and its ions at that structure, its Hartree–Fock orbitals and its dipole in small fields, in PySCF, 2 runs (24 to 33 atoms): 4,457 to 4,529 s each on 16 vCPUs (AMD EPYC, Intel Xeon).", "search over the ions' shapes, conformers and spins, with the learned potential OrbMol-v2, 4 runs (9 to 33 atoms): 78 to 460 s each on 4 vCPUs (AMD EPYC).", "ωB97X-D3(BJ) relaxations of a cation, with its vibrations, and its single points in four functionals and with spin–orbit coupling, in PySCF, 2 runs (24 to 33 atoms): 3,179 to 4,623 s each on 16 vCPUs (AMD EPYC).", "ωB97X-D3(BJ) relaxations of an anion, with its vibrations, and its single points in four functionals and with spin–orbit coupling, in PySCF, 2 runs (24 to 33 atoms): 3,185 to 5,473 s each on 16 vCPUs (AMD EPYC).", "ωB97X-D3(BJ) relaxations of a neutral species, with its vibrations, and its single points in four functionals and with spin–orbit coupling, in PySCF (19 atoms): 1,808 s on 8 vCPUs (AMD EPYC).", "ωB97X-D3(BJ) relaxations of a neutral species, with its vibrations, and its single points in four functionals and with spin–orbit coupling, and its ions at that structure, its Hartree–Fock orbitals and its dipole in small fields, in PySCF, 2 runs (9 to 14 atoms): 333 to 732 s each on 4 vCPUs (AMD EPYC).", "ωB97X-D3(BJ) relaxations of a cation, with its vibrations, and its single points in four functionals and with spin–orbit coupling, in PySCF, 2 runs (9 to 14 atoms): 185 to 588 s each on 4 vCPUs (AMD EPYC, Intel Xeon).", "ωB97X-D3(BJ) relaxations of an anion, with its vibrations, and its single points in four functionals and with spin–orbit coupling, in PySCF, 2 runs (9 to 14 atoms): 236 to 656 s each on 4 vCPUs (AMD EPYC)."]}